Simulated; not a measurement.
{"material": "amorphous SiO₂/largely crystalline HfO₂ with an oxide layer of 75% Al and 25% Po", "family": "dipole layers between amorphous silica and largely crystalline hafnia", "design": {"dopant": "Po", "codopant": "Al", "share": 75}, "added_cations_1e14_per_cm2": {"Al": 5.44, "Po": 1.81}, "method": "Learned potentials made this structure. NEP89 quenched the two films, and PET-MAD relaxed them, and then, with every mass set to 25 u, melted the middle of the stack at 5000 K, held it at 3200 K for 4.5 ps, cooled it to 1400 K in 9 ps and then to 100 K, and relaxed it. r²SCAN at 500 eV (PAW, Γ point, dipole correction) then relaxed it for up to 12 steps, towards 0.12 eV/Å. Atoms tagged 0 stayed where the potentials put them, and those tagged 2 moved as one body. The undoped stacks' and crystalline oxides' values were calculated beforehand in the DFT code, with the same PAW files. A threshold shift is the vacuum step of a blank, which is the same stack with a layer of HfO₂, less this stack's.", "check_against_measurements": "This method missed its check: for six elements, differences between mean shifts were 0.32 V off, where 0.25 was allowed and predicting no change gives 0.44. That supports a large change's direction, and not its size. The other quantities are unchecked. Measured with Al alone, in other stacks: +40 mV for each 10¹⁴/cm² (Suarez-Segovia et al., IEEE Electron Device Letters), and +0.12 V for 0.56 nm of its oxide (Zheng et al., IEEE Transactions on Electron Devices, 2022). No measured shift was compared for Po.", "limits": "There is no silicon channel, gate metal or fixed charge, and the layer was put at the interface by hand. The potentials have no explicit long-range electrostatics. PET-MAD's energies favour large dipoles more than r²SCAN's do, so it probably exaggerates differences between layers. The slab's free faces can set its gap. The melt's height is fixed by an assumed volume for each oxide, which the added thickness mostly repeats.", "note": "This is one small glass. Its step scatters from glass to glass by 0.6 to 1.2 V, depending on the layer, so only the mean of many is a prediction. A state's shares are as the DFT code divides it among the atoms, and another division would give other shares.", "zero_of_the_shifts": "The blank only adds HfO₂ to HfO₂, which should shift nothing, yet its vacuum step lies 0.26 ± 0.05 V from that of the stack with no layer, for an unknown cause. So the zero of these shifts is unsure by about that much, and those from the blank were mostly more negative than the measured ones.", "threshold_shift_of_all_cells_V": {"mean": -0.368, "standard_error": 0.079, "cells": 126, "mean_from_the_stack_with_no_layer": -0.106}, "r2SCAN": {"vacuum_step_hafnia_less_silica_eV": -1.579, "slab_gap_eV": 3.057, "highest_filled_state_shares": {"O": 0.95, "Si": 0.01, "Hf": 0.04, "Al": 0.01, "Po": 0.0}, "lowest_empty_state_shares": {"O": 0.45, "Si": 0.0, "Hf": 0.06, "Al": 0.0, "Po": 0.48}, "threshold_shift_V": 0.845, "largest_force_left_eV_per_angstrom": 0.06, "dopants": {"Al": {"effective_coordination_number": 4.24, "oxygen_bond_angstrom": 1.804, "share_of_its_oxygens_on_Si": 0.57, "share_of_its_oxygens_on_Hf": 0.48}, "Po": {"effective_coordination_number": 2.79, "oxygen_bond_angstrom": 1.995, "share_of_its_oxygens_on_Si": 0.0, "share_of_its_oxygens_on_Hf": 0.83}}, "Si_O_Si_bridges": 42, "oxygens_on_one_Si": 12, "O_O_bonds": 0}, "structure_from_the_learned_potentials": {"cell_angstrom": [10.5, 10.5, 29.0], "elements": "O O Si O O O O O O O Si O O O Si Si O O Si Si O O Si Si O O Si O Si Si O Si Si Si Si Si O Si Si O Si O Si O O O O O Si O O O O O O Si O O O O O O O Si O O Si O O O O O O Hf Hf Hf O O O Hf O O O O O Hf O O O Hf Hf Hf O O O Hf O O O O O Hf O O O O O O O Hf O O O O Hf O Hf O O Hf Hf O O O Hf O O O O O Hf O Hf Hf Hf Hf O Hf O O O Hf O Hf Al Al Al O Po O O O O Al O O O O O Al O O Po O Al", "tags": "101000101101001011110110100000111000111111111010111100001000001000010111221122212111221111121222212112122121221211111212211122222221111211122221111111111111111111111", "positions_angstrom": [[8.48, 8.858, 10.167], [10.096, 2.97, 6.2], [1.063, 10.247, 11.484], [10.276, 7.886, 8.323], [8.275, 9.634, 7.679], [0.673, 5.413, 7.441], [8.758, 5.481, 10.173], [6.567, 9.819, 5.534], [1.383, 5.953, 9.784], [1.927, 10.28, 16.895], [7.968, 6.648, 6.549], [8.736, 4.037, 15.86], [10.433, 0.871, 7.744], [6.603, 4.826, 8.541], [8.14, 7.958, 14.238], [10.237, 1.318, 6.189], [6.688, 7.896, 14.996], [3.027, 1.563, 14.679], [0.306, 2.813, 12.191], [2.122, 4.953, 10.844], [8.426, 7.992, 5.693], [3.788, 0.839, 10.625], [6.079, 4.018, 14.112], [3.906, 7.888, 8.099], [6.254, 6.394, 10.723], [9.047, 0.356, 5.565], [1.273, 0.52, 8.575], [5.052, 3.951, 6.719], [8.095, 9.594, 6.067], [8.754, 8.41, 8.631], [7.341, 3.64, 10.484], [3.878, 9.691, 10.853], [3.262, 2.2, 9.878], [2.573, 0.771, 6.035], [4.541, 2.48, 7.17], [5.128, 10.182, 6.2], [5.231, 9.194, 11.551], [8.778, 3.142, 14.442], [8.689, 9.338, 11.726], [7.83, 8.006, 12.52], [7.093, 5.233, 10.033], [9.507, 9.075, 18.226], [4.069, 5.715, 12.958], [3.106, 3.707, 10.471], [3.069, 5.933, 11.741], [2.347, 10.496, 7.471], [5.041, 4.412, 12.915], [4.578, 6.407, 7.95], [8.933, 3.825, 10.076], [10.245, 3.198, 13.69], [8.889, 6.631, 14.746], [9.674, 2.798, 11.06], [7.896, 7.128, 8.118], [5.435, 1.147, 6.882], [3.135, 2.264, 6.374], [9.962, 4.317, 7.162], [0.993, 1.309, 12.09], [4.354, 2.448, 8.776], [2.32, 7.533, 7.86], [6.473, 6.124, 6.191], [8.878, 5.3, 6.438], [1.109, 0.936, 5.354], [3.844, 8.742, 9.502], [0.96, 6.769, 8.335], [9.624, 3.639, 8.609], [4.681, 8.892, 7.085], [5.628, 5.337, 7.342], [1.814, 1.908, 9.219], [3.78, 10.468, 5.276], [10.299, 9.369, 12.012], [2.79, 4.298, 16.523], [0.911, 10.125, 9.852], [5.771, 5.639, 21.714], [7.025, 2.137, 23.295], [8.762, 3.838, 18.134], [6.109, 2.235, 19.584], [8.494, 5.641, 21.9], [5.771, 2.138, 21.713], [5.733, 0.388, 23.67], [3.555, 7.366, 18.002], [5.732, 7.394, 23.669], [1.853, 0.43, 19.675], [8.8, 9.366, 14.448], [2.193, 8.485, 18.952], [0.479, 3.89, 23.661], [9.61, 7.389, 22.188], [9.961, 2.031, 17.887], [7.109, 0.325, 19.548], [7.247, 4.11, 19.558], [3.475, 0.45, 18.35], [8.514, 0.469, 18.093], [7.028, 9.136, 23.295], [4.644, 0.374, 20.1], [3.246, 2.14, 21.909], [5.774, 9.134, 21.712], [9.608, 3.889, 22.187], [0.479, 0.389, 23.662], [4.667, 7.391, 20.029], [8.495, 9.138, 21.901], [4.733, 3.994, 20.129], [6.976, 8.49, 17.906], [4.358, 7.392, 22.199], [4.851, 5.597, 18.031], [8.175, 7.388, 23.718], [2.92, 3.89, 23.721], [4.533, 7.781, 16.204], [5.732, 3.892, 23.67], [4.576, 2.261, 18.346], [8.173, 3.889, 23.714], [1.77, 9.138, 23.295], [9.84, 3.868, 19.93], [0.478, 7.389, 23.662], [2.532, 5.855, 18.953], [2.17, 2.184, 17.788], [6.034, 5.72, 19.65], [8.112, 5.971, 17.619], [0.722, 2.06, 19.536], [0.522, 5.633, 21.705], [7.574, 0.008, 16.491], [1.772, 5.637, 23.294], [7.027, 5.639, 23.295], [10.052, 7.224, 19.85], [6.268, 5.342, 15.163], [7.462, 2.299, 18.004], [9.609, 0.39, 22.189], [3.243, 9.142, 21.909], [2.919, 0.39, 23.724], [3.244, 5.641, 21.908], [0.518, 2.137, 21.707], [8.175, 0.388, 23.717], [4.36, 0.39, 22.2], [9.832, 0.476, 20.048], [5.899, 9.417, 16.37], [0.548, 9.223, 19.577], [5.995, 9.054, 19.656], [4.36, 3.892, 22.198], [1.913, 3.679, 19.826], [3.418, 3.99, 18.452], [7.318, 7.326, 19.972], [0.52, 9.135, 21.707], [8.492, 2.138, 21.901], [1.772, 2.139, 23.293], [2.918, 7.39, 23.722], [0.734, 5.471, 19.562], [7.704, 0.245, 14.089], [6.102, 7.727, 11.822], [4.761, 1.268, 15.009], [1.952, 7.14, 16.655], [1.424, 5.499, 15.782], [0.169, 4.982, 17.655], [7.946, 0.118, 12.285], [5.561, 2.784, 14.926], [2.496, 9.521, 11.773], [7.947, 5.664, 15.86], [4.592, 0.477, 16.551], [8.532, 1.624, 14.699], [7.602, 3.846, 13.55], [4.614, 9.217, 18.179], [5.945, 0.049, 14.44], [8.447, 7.589, 18.573], [3.484, 5.894, 14.46], [1.137, 4.18, 11.887], [1.467, 1.444, 15.946], [5.142, 6.973, 13.114], [5.165, 6.806, 14.953]]}, "structure_after_r2SCAN": {"cell_angstrom": [10.5, 10.5, 29.0], "elements": "O O Si O O O O O O O Si O O O Si Si O O Si Si O O Si Si O O Si O Si Si O Si Si Si Si Si O Si Si O Si O Si O O O O O Si O O O O O O Si O O O O O O O Si O O Si O O O O O O Hf Hf Hf O O O Hf O O O O O Hf O O O Hf Hf Hf O O O Hf O O O O O Hf O O O O O O O Hf O O O O Hf O Hf O O Hf Hf O O O Hf O O O O O Hf O Hf Hf Hf Hf O Hf O O O Hf O Hf Al Al Al O Po O O O O Al O O O O O Al O O Po O Al", "tags": "101000101101001011110110100000111000111111111010111100001000001000010111221122212111221111121222212112122121221211111212211122222221111211122221111111111111111111111", "positions_angstrom": [[8.473, 8.831, 10.177], [10.096, 2.97, 6.2], [1.087, 10.146, 11.439], [10.276, 7.886, 8.323], [8.275, 9.634, 7.679], [0.673, 5.413, 7.441], [8.74, 5.401, 10.23], [6.567, 9.819, 5.534], [1.423, 5.934, 9.778], [2.032, 9.882, 16.892], [7.968, 6.648, 6.549], [8.826, 3.754, 15.805], [10.433, 0.871, 7.744], [6.603, 4.826, 8.541], [8.276, 7.627, 14.166], [10.237, 1.318, 6.189], [6.858, 7.516, 15.002], [3.119, 1.085, 14.586], [0.316, 2.701, 12.111], [2.128, 4.895, 10.827], [8.426, 7.992, 5.693], [3.846, 0.786, 10.628], [6.142, 3.689, 14.006], [3.906, 7.888, 8.099], [6.225, 6.305, 10.727], [9.047, 0.356, 5.565], [1.273, 0.52, 8.575], [5.052, 3.951, 6.719], [8.095, 9.594, 6.067], [8.754, 8.41, 8.631], [7.315, 3.553, 10.441], [3.918, 9.637, 10.863], [3.298, 2.15, 9.898], [2.573, 0.771, 6.035], [4.541, 2.48, 7.17], [5.128, 10.182, 6.2], [5.24, 9.093, 11.592], [8.884, 2.846, 14.404], [8.736, 9.208, 11.759], [7.88, 7.822, 12.488], [7.085, 5.161, 10.043], [9.673, 8.716, 18.146], [4.164, 5.495, 12.91], [3.134, 3.643, 10.516], [3.096, 5.81, 11.772], [2.347, 10.496, 7.471], [5.164, 4.204, 12.799], [4.578, 6.407, 7.95], [8.913, 3.746, 10.072], [10.319, 3.036, 13.638], [8.998, 6.252, 14.586], [9.643, 2.678, 11.023], [7.896, 7.128, 8.118], [5.435, 1.147, 6.882], [3.135, 2.264, 6.374], [9.962, 4.317, 7.162], [1.011, 1.206, 12.027], [4.354, 2.448, 8.776], [2.32, 7.533, 7.86], [6.473, 6.124, 6.191], [8.878, 5.3, 6.438], [1.109, 0.936, 5.354], [3.879, 8.712, 9.508], [0.96, 6.769, 8.335], [9.624, 3.639, 8.609], [4.681, 8.892, 7.085], [5.628, 5.337, 7.342], [1.834, 1.876, 9.257], [3.78, 10.468, 5.276], [10.359, 9.226, 11.972], [2.853, 3.921, 16.454], [0.929, 10.064, 9.812], [5.977, 5.278, 21.641], [7.232, 1.776, 23.223], [8.923, 3.495, 18.037], [6.286, 1.898, 19.507], [8.7, 5.28, 21.828], [5.978, 1.777, 21.64], [5.94, 0.027, 23.597], [3.704, 7.012, 17.96], [5.938, 7.033, 23.597], [2.022, 0.08, 19.634], [8.996, 8.991, 14.447], [2.38, 8.118, 18.961], [0.685, 3.529, 23.589], [9.816, 7.028, 22.116], [10.124, 1.679, 17.8], [7.282, -0.023, 19.45], [7.429, 3.773, 19.456], [3.635, 0.09, 18.31], [8.676, 0.116, 17.998], [7.234, 8.775, 23.223], [4.831, 0.021, 20.031], [3.452, 1.779, 21.837], [5.981, 8.774, 21.639], [9.815, 3.528, 22.115], [0.686, 0.028, 23.59], [4.853, 7.026, 19.95], [8.702, 8.778, 21.829], [4.922, 3.642, 20.047], [7.153, 8.196, 17.839], [4.564, 7.031, 22.127], [5.017, 5.233, 17.938], [8.382, 7.027, 23.646], [3.127, 3.529, 23.649], [4.667, 7.452, 16.157], [5.939, 3.531, 23.598], [4.754, 1.905, 18.282], [8.38, 3.528, 23.641], [1.977, 8.777, 23.222], [10.02, 3.513, 19.846], [0.685, 7.028, 23.59], [2.705, 5.482, 18.893], [2.332, 1.805, 17.72], [6.2, 5.368, 19.571], [8.262, 5.671, 17.523], [0.89, 1.707, 19.461], [0.728, 5.272, 21.633], [7.751, -0.337, 16.346], [1.978, 5.276, 23.221], [7.234, 5.278, 23.222], [10.231, 6.876, 19.79], [6.368, 4.986, 15.085], [7.63, 1.941, 17.922], [9.815, 0.029, 22.117], [3.45, 8.781, 21.837], [3.126, 0.029, 23.652], [3.451, 5.28, 21.835], [0.725, 1.776, 21.635], [8.381, 0.027, 23.644], [4.566, 0.029, 22.128], [9.998, 0.123, 19.954], [6.014, 9.065, 16.319], [0.721, 8.872, 19.503], [6.17, 8.709, 19.591], [4.567, 3.531, 22.126], [2.086, 3.322, 19.739], [3.583, 3.627, 18.36], [7.493, 6.977, 19.887], [0.727, 8.774, 21.635], [8.698, 1.778, 21.828], [1.979, 1.778, 23.221], [3.124, 7.029, 23.65], [0.907, 5.118, 19.509], [7.896, -0.077, 14.305], [6.114, 7.624, 11.841], [4.86, 0.888, 14.926], [2.092, 6.798, 16.638], [1.523, 5.181, 15.778], [0.313, 4.654, 17.581], [8.036, -0.063, 12.449], [5.564, 2.448, 14.773], [2.525, 9.45, 11.747], [8.036, 5.38, 15.768], [4.702, 0.134, 16.496], [8.802, 1.328, 14.758], [7.669, 3.44, 13.493], [4.773, 8.866, 18.13], [6.085, -0.322, 14.444], [8.606, 7.252, 18.487], [3.63, 5.553, 14.438], [1.088, 4.098, 11.795], [1.622, 1.023, 15.9], [5.212, 6.776, 13.115], [5.274, 6.454, 14.918]]}, "run_times": ["melt and quench of 2 cells with the learned potential PET-MAD, 64 runs (165 atoms): 3,810 to 7,407 s each on 4 vCPUs (AMD EPYC).", "r²SCAN relaxation, 127 runs (165 atoms): 298 to 1,766 s each on 16 vCPUs (AMD EPYC, Intel Xeon).", "HSE06 single point, 4 runs (165 atoms): 636 to 881 s each on 16 vCPUs (AMD EPYC, Intel Xeon)."]}